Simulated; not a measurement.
{"formula": "Ce2PuZrN4", "space_group": "P2/m", "property": "band gap", "method": {"name": "HSE06, without phonons or spin–orbit coupling", "program": "dft", "known_error": "In our tests HSE06 left no gap in two magnets that are measured to have one of about 1 eV or more."}, "notes": ["The calculation keeps the crystal's symmetry, so it could miss a gap that needs orbitals or charges to order, or atoms to pair.", "The remaining notes are on the crystal's structure and ground state.", "r²SCAN leaves the 4f electron of trivalent Ce at the Fermi level, which can make an insulator a metal. A partly filled 4f shell has several states in r²SCAN, and a calculation can end in one that is up to 0.1 eV per atom above the lowest.", "A partly filled 5f shell has several states in r²SCAN, and a calculation can end in one that is up to 0.1 eV per atom above the lowest, with another gap and another ranking of the magnetic orders. In our tests, r²SCAN's volumes for metals with moments on plutonium ran from 6% too small to 10% too large.", "The ground state's moments on plutonium are the spins alone, without the orbital moments that spin–orbit coupling brings. The real moments on plutonium, and their order, may be quite different, and in many such metals they vanish.", "DFT can miss strong correlation in the 5f bands of plutonium, so the real states at the Fermi level may be quite different.", "r²SCAN can give a metal moments that are too large, or that the real one lacks, and can choose the wrong order."], "caution": "The crystal's structure or ground state is in some doubt; see the notes after the results.", "values": {"band_gap_eV": 0.0}, "structure": {"cell": {"a": 6.019, "b": 3.432, "c": 6.034, "beta": 108.76}, "sites": [["Ce", "1a", 0, 0, 0], ["Ce", "1e", 0.5, 0.5, 0], ["Pu", "1f", 0, 0.5, 0.5], ["Zr", "1g", 0.5, 0, 0.5], ["N", "2m", 0.2641, 0, 0.7312], ["N", "2n", 0.2747, 0.5, 0.2771]], "relaxed_in": "r²SCAN", "starting_structure": "a calculated one from the Alexandria database"}, "ground_state": {"method": "r²SCAN", "program": "dft", "energy_above_hull_meV_per_atom": 29, "band_gap_eV": 0.0, "band_gap_with_spin_orbit_eV": 0.0, "magnetic_order": "antiferromagnetic"}, "notes_on_the_results": {"notes": ["The remaining notes are on the crystal's structure and ground state.", "In its magnetic order, a distortion shifts atoms by up to 0.01 Å, which is averaged out in the structure that is given."]}, "run_times": {"this_property": ["HSE06 single point with band energies, 3 runs (16 atoms, 72 k-points, bands at 14 k-points, spin-polarised): 48 to 77 min each on 16 vCPUs (Intel Xeon), summing to 3.2 h.", "PBEsol+U single point, 3 runs (16 atoms, 12 k-points, spin-polarised): 28 s to 4.9 min each on 4 vCPUs (Intel Xeon), summing to 6.2 min.", "PBEsol+U search for the lowest filling of the orbitals (16 atoms, 12 k-points, spin-polarised, light settings): 15 min on 4 vCPUs (Intel Xeon).", "Together these used 53 vCPU-hours."]}}